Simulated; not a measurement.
{"property": "XPS core-level shifts at a defect", "host": "Hf₀.₅Zr₀.₅O₂ in hafnia's polar orthorhombic form, with Hf and Zr in alternate (001) planes", "formula": "HfZrO4", "space_group": "Pc", "defect": "W on a site of Hf next to an interstitial O", "symbol": "W_Hf–O_i(+2)", "charge": 2, "series": ["Core-level shifts of W in Hf₀.₅Zr₀.₅O₂ in hafnia's polar orthorhombic form, with Hf and Zr in alternate (001) planes", "Core-level shifts of the host's atoms around a guest on a site of Hf next to an interstitial O in Hf₀.₅Zr₀.₅O₂ in hafnia's polar orthorhombic form, with Hf and Zr in alternate (001) planes"], "method": "Every value is calculated by DFT, and not measured, in the plane-wave PAW program VASP 6.6.1. The cell has 144 sites, on a lattice from r²SCAN in our DFT code, with one mean-value k-point, a cutoff of 410 eV and the PAW files Hf_sv_GW, O, W_sv and Zr_sv. The start is the lowest state of this charge in an earlier search of many sites, shapes and spins, in r²SCAN and HSE06. Its relaxation is in the meta-GGA r²SCAN, as a closed shell. That state's bonds, charges and core levels are used to choose at most three atoms, within 5.5 Å of the defect. On that structure, r²SCAN, the screened hybrid HSE06 and the GGA PBEsol give each one's binding energy as the difference of two total energies (ΔSCF), without and with a whole core hole. Its electron leaves the cell, the valence electrons relax, and the atoms and the other core electrons are held. The hole has no spin, and there is no spin–orbit coupling. Such an energy holds a constant of the PAW file, so only its shift is given, from a reference in the same supercell. Our own code aligns each cell with the perfect one by its far atoms' core levels, and takes out the potential of a charged defect's images, as Kumagai and Oba's point charges (Phys. Rev. B 89, 195205) in the crystal's calculated static permittivity. Bader charges are from critic2, with the smooth valence density summed in the whole density's basins, so they can differ from all-electron ones. The warm-ups start from neutral atoms' density, which in a charged cell draws a harmless warning from VASP's mixer (BRMIX).", "definitions": "A positive shift is to a higher binding energy. It's that between two peaks of one sample, with one Fermi level, in the limit of few defects. A defect that moves the Fermi level also moves all the peaks together, which isn't counted. A charged defect's own potential is counted, with no screening by free carriers or by a nearby defect of the other sign. The initial-state part is from the Kohn–Sham core level in the ground state, and the screening part is the rest, which is negative where the electrons screen the hole better than at the reference. The final state is the one that an SCF with a closed shell reached, and there are no satellites, widths or intensities. Few atoms lie beside a dilute defect, so a shift doesn't show that its peak could be seen. A small v is a vacancy.", "lab_check": "This method missed its lab check, whose mark was a mean miss of 25%. On 36 shifts of a host's atom with one or two known bonds changed, r²SCAN's mean miss was 0.63 eV, or 56% of the measured shifts' mean size (59% in HSE06 and 52% in PBEsol). Of the 34 that were measured at 0.3 eV or more, it gave 33 the right sign and 1 almost no shift, but it gave the smaller shift of Si–H in silicon the wrong sign. All are lines of O, C, Si, Ge or As, so no metal's line was checked, and none was measured at a lone defect in a bulk crystal. They are of the same bond at a surface, at an interface or in a film, where its strain, screening and charge differ. Our shift was too large in 13 of the 14 where our defect was charged (mostly O–H), and too small in 15 of the 22 where it was neutral. On 6 shifts between two forms of a guest, mostly in heavily doped or implanted samples, r²SCAN's mean miss was 2.55 eV (89%), with every sign right. Most of that miss is from two shifts in SiO₂ between forms of opposite charge, which it made about 2.5 times too large.", "known_error": "In our tests in r²SCAN, a cell about twice as large moved 35 shifts at 16 charged defects by a mean 0.02 eV (1.5% of their mean size) and at most 0.08, and 12 shifts at 6 neutral ones by a mean 0.04 eV (6%) and at most 0.15, at a deep defect in silicon. A cutoff of 600 eV with harder PAW files for the light elements moved 20 shifts by a mean 0.01 eV (0.7%). Like atoms' core levels in the perfect cells differ by up to 0.04 eV, and mostly by under 0.01, so a shift of under 0.1 eV means little. Searching 61 defects again, with three times the random moves, found a lower state at 7 of their 183 stable charges (4%).", "lines": [{"line": "W 4f", "atom": "W1", "which": "the defect's own W", "neighbours_in_r²SCAN": "7 O at 1.86 to 2.14 Å", "Bader_charge_in_r²SCAN_e": 3.04, "against": "the line of W_Hf(+2) in the same crystal", "shift_eV": {"r²SCAN": -0.08, "HSE06": -0.08, "PBEsol": -0.08}, "agreement_between_methods": "The three methods agree that it's within 0.1 eV of zero. They span 0.00 eV.", "parts_in_r²SCAN_eV": {"initial_state": -0.06, "screening": -0.02}, "alignment_and_images_included_in_r²SCAN_eV": 0.04, "reference_sites_in_r²SCAN": [{"neighbours": "7 O at 1.84 to 2.19 Å", "Bader_charge_e": 3.06}]}, {"line": "O 1s", "atom": "O2", "which": "part of the defect itself, on no site of O's own or sharing one", "neighbours_in_r²SCAN": "1 O at 1.44 Å, 2 Zr at 2.11 to 2.15 Å and 1 Hf at 2.70 Å", "Bader_charge_in_r²SCAN_e": -0.68, "against": "the mean line of O's sites in the perfect crystal", "shift_eV": {"r²SCAN": 2.61, "HSE06": 2.74, "PBEsol": 2.51}, "agreement_between_methods": "The three methods agree on the sign. They span 0.23 eV, or 9% of their mean size.", "parts_in_r²SCAN_eV": {"initial_state": 2.56, "screening": 0.05}, "alignment_and_images_included_in_r²SCAN_eV": 0.3, "reference_sites_in_r²SCAN": [{"share": 0.25, "neighbours": "2 Hf at 2.12 to 2.24 Å and 2 Zr at 2.15 to 2.26 Å", "Bader_charge_e": -1.34, "shift_from_the_mean_eV": 0.21}, {"share": 0.25, "neighbours": "2 Hf at 2.13 to 2.25 Å and 2 Zr at 2.13 to 2.26 Å", "Bader_charge_e": -1.34, "shift_from_the_mean_eV": 0.23}, {"share": 0.25, "neighbours": "2 Hf at 2.04 to 2.13 Å and 1 Zr at 2.17 Å", "Bader_charge_e": -1.32, "shift_from_the_mean_eV": -0.22}, {"share": 0.25, "neighbours": "2 Zr at 2.04 to 2.16 Å and 1 Hf at 2.13 Å", "Bader_charge_e": -1.32, "shift_from_the_mean_eV": -0.22}]}, {"line": "Zr 3d", "atom": "Zr9", "which": "the Zr whose bonds the defect changes most, or one of several such, which is on or near a site of its own, 2.1 Å from the nearest part of the defect", "neighbours_in_r²SCAN": "8 O at 2.09 to 2.32 Å", "Bader_charge_in_r²SCAN_e": 2.67, "against": "the line of Zr in the perfect crystal", "shift_eV": {"r²SCAN": 0.28, "HSE06": 0.29, "PBEsol": 0.26}, "agreement_between_methods": "The three methods agree on the sign. They span 0.03 eV, or 11% of their mean size.", "parts_in_r²SCAN_eV": {"initial_state": 0.29, "screening": -0.01}, "alignment_and_images_included_in_r²SCAN_eV": 0.29, "reference_sites_in_r²SCAN": [{"neighbours": "7 O at 2.04 to 2.26 Å", "Bader_charge_e": 2.67}]}], "structure_in_r²SCAN": {"shape": "One W lies on a 7-fold site of Hf, with 7 O at 1.86 to 2.14 Å. One O lies 0.76 Å from a 3-fold site of O, with 1 O at 1.44 Å, 2 Zr at 2.11 to 2.15 Å and 1 Hf at 2.70 Å. Those two atoms are 2.99 Å apart. Of the host's other atoms, these have drawn apart: Zr–O from 2.16 to 2.86 Å. The site of O that holds O and O is of kind 4 of 4, which has 2 Zr at 2.04 to 2.16 Å and 1 Hf at 2.13 Å in the perfect crystal.", "largest_force_eV_per_Å": 0.03, "triplet_above_the_closed_shell_at_this_structure_and_k_point_eV": 2.91, "nearest_and_most_shifted_atoms": {"columns": "atom, x, y and z (Å from the defect's middle), Bader charge (e), and initial-state shift (eV; Hf 4f, O 1s, W 4f and Zr 3d) from its own site in the perfect crystal, or for one of the defect's own atoms from its reference", "rows": ["W1 -0.266 -0.498 -1.385 +3.04 -0.06", "O2 0.267 0.498 1.385 -0.68 +2.56", "O3 0.105 0.898 0.010 -0.65 +3.07", "O4 -1.107 1.046 -1.987 -1.13 +1.52", "O5 0.725 -1.752 -2.455 -1.22 +1.30", "O6 -1.453 -1.273 -0.043 -1.23 +1.21", "O7 -1.764 -1.368 -2.450 -1.27 +0.95", "O8 1.420 0.525 -1.954 -1.24 +0.77", "Zr9 -0.629 2.412 1.454 +2.67 +0.29", "O10 1.023 -1.532 -0.021 -1.29 +0.75", "Zr11 2.210 -0.410 1.447 +2.67 +0.23", "O12 1.595 0.536 3.367 -1.29 +0.13", "O13 -1.139 1.349 3.320 -1.30 +0.16", "O14 0.877 -1.813 2.622 -1.34 +0.26", "Hf15 -0.212 -0.386 3.890 +2.67 +0.31", "O16 2.855 1.299 0.622 -1.31 +0.37"]}, "references": {"W_Hf(+2)": "One W lies on a 7-fold site of Hf, with 7 O at 1.84 to 2.19 Å."}, "primitive_cell_Å": ["0.0000 5.0511 0.0000", "-0.0077 0.0000 5.0781", "5.2654 0.0000 -0.0080"], "supercell_matrix": [[-2, 1, -1], [1, -2, -1], [-1, -2, 1]], "nearest_image_Å": 12.5}, "run_times": ["r²SCAN relaxation in VASP, with core levels and a triplet's single point, 2 runs (144 to 145 atoms): 1,099 to 1,136 s each on 16 vCPUs (AMD EPYC, Intel Xeon).", "r²SCAN relaxation of the perfect cell in VASP, with core levels (144 atoms): 748 s on 16 vCPUs (AMD EPYC).", "r²SCAN single point in VASP, and its Bader charges in critic2, 3 runs (144 to 145 atoms): 243 to 316 s each on 16 vCPUs (AMD EPYC).", "r²SCAN single points without a core hole and with each, in VASP, from a semilocal warm-up, 4 runs (144 to 145 atoms): 470 to 1,071 s each on 16 vCPUs (AMD EPYC, Intel Xeon).", "HSE06 single point without a core hole, in VASP, from a semilocal warm-up, 3 runs (144 to 145 atoms): 1,276 to 1,803 s each on 16 vCPUs (AMD EPYC, Intel Xeon).", "HSE06 single point with a core hole, in VASP, from a semilocal warm-up, 9 runs (144 to 145 atoms): 953 to 1,707 s each on 16 vCPUs (AMD EPYC, Intel Xeon).", "PBEsol single points without a core hole and with each, in VASP, from a semilocal warm-up, 4 runs (144 to 145 atoms): 350 to 657 s each on 16 vCPUs (AMD EPYC, Intel Xeon).", "PBEsol single point without a core hole, in VASP, from a semilocal warm-up (144 atoms): 122 s on 16 vCPUs (AMD EPYC)."]}